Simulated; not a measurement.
{"series": "infrared bands: on amorphous SiO₂ with 4.1 OH per nm²: HfCp(NMe₂)₃ loses one NMe₂ after another, the first as it arrives from the gas", "what_changes": "the number of ligands already lost", "about": "These values are gathered from the members' own records, and the series may have further members that aren't given here. A pair of members is compared in the methods that have both. The methods disagree on it if two put it in opposite orders, each by more than any stated margin, and it's otherwise too close to tell if one is within that margin. Signs are counted likewise. A percentage is null where the mean size is within the margin. Agreement between methods doesn't show that they're right.", "quantities": [{"quantity": "the harmonic wavenumber of the mean O–H stretch of hydrogen-bonded OH on A, after the step, in cm⁻¹", "methods_and_checks": ["Plane-wave PAW DFT on slabs in VASP 6.6.1, with each method's force constants at its own minimum, for the atoms around the named group alone. In the quantity's name, M stands for an added group's central atom, A for one of the face's own atoms other than C, N, O or a chalcogen, and Hal for a halogen. A mean is over r²SCAN+rVV10's modes of that motion, by our code's assignment, whatever their phase or intensity, so neither it nor a highest mode need be where a member's band peaks. The other methods' modes are matched to those. Anharmonicity, which these values lack, lowers a stretch of H by about 4%, or more if it's hydrogen-bonded. Against 27 measured bands of groups on oxides and nitrides, mostly as powders or films, r²SCAN+rVV10's wavenumbers (with anharmonicity for stretches of H, and otherwise harmonic) are a median 1.5% off, or 27 cm⁻¹, with 11 too high. 25 are within 6%, and the worst is 9% off. Of 24 differences of 20 cm⁻¹ or more between like bands, 19 have the right sign, and their median error is 60%. 2 more measured bands couldn't be matched with a calculated one. 1 hadn't finished, and couldn't turn the verdict. That missed our marks, which were a median of 2.5%, nine in ten within 6%, four signs in five, and differences to 50%."], "members": [{"member": "1", "note": "Here it's the mean O–H stretch of hydrogen-bonded OH on Si.", "r²SCAN+rVV10": 3260.0, "rev-vdW-DF2": 3129.0, "PBEsol": 3010.0}, {"member": "2", "note": "Here it's the mean O–H stretch of hydrogen-bonded OH on Si.", "r²SCAN+rVV10": 3669.0, "rev-vdW-DF2": 3520.0, "PBEsol": 3456.0}], "agreement": {"margin": 10.0, "all methods": {"on_each_member's_sign": {"agree": 2, "disagree": 0}, "on_each_pair's_order": {"agree": 1, "disagree": 0}}, "rev-vdW-DF2 against r²SCAN+rVV10": {"on_each_member's_sign": {"agree": 2, "disagree": 0}, "on_each_pair's_order": {"agree": 1, "disagree": 0}, "mean_difference": -140.0, "mean_absolute_difference_as_percent_of_the_mean_size": 4.0, "mean_absolute_difference_in_changes_between_members_as_percent_of_their_mean_size": 4.4}, "PBEsol against r²SCAN+rVV10": {"on_each_member's_sign": {"agree": 2, "disagree": 0}, "on_each_pair's_order": {"agree": 1, "disagree": 0}, "mean_difference": -232.0, "mean_absolute_difference_as_percent_of_the_mean_size": 6.7, "mean_absolute_difference_in_changes_between_members_as_percent_of_their_mean_size": 9.0}}}, {"quantity": "the harmonic wavenumber of the mean C–H stretch of CH on two C and M, after the step, in cm⁻¹", "methods_and_checks": ["Plane-wave PAW DFT on slabs in VASP 6.6.1, with each method's force constants at its own minimum, for the atoms around the named group alone. In the quantity's name, M stands for an added group's central atom, A for one of the face's own atoms other than C, N, O or a chalcogen, and Hal for a halogen. A mean is over r²SCAN+rVV10's modes of that motion, by our code's assignment, whatever their phase or intensity, so neither it nor a highest mode need be where a member's band peaks. The other methods' modes are matched to those. Anharmonicity, which these values lack, lowers a stretch of H by about 4%, or more if it's hydrogen-bonded. Against 27 measured bands of groups on oxides and nitrides, mostly as powders or films, r²SCAN+rVV10's wavenumbers (with anharmonicity for stretches of H, and otherwise harmonic) are a median 1.5% off, or 27 cm⁻¹, with 11 too high. 25 are within 6%, and the worst is 9% off. Of 24 differences of 20 cm⁻¹ or more between like bands, 19 have the right sign, and their median error is 60%. 2 more measured bands couldn't be matched with a calculated one. 1 hadn't finished, and couldn't turn the verdict. That missed our marks, which were a median of 2.5%, nine in ten within 6%, four signs in five, and differences to 50%."], "members": [{"member": "1", "note": "Here it's the mean C–H stretch of CH on two C and Hf.", "r²SCAN+rVV10": 3213.0, "rev-vdW-DF2": 3132.0, "PBEsol": 3135.0}, {"member": "2", "note": "Here it's the mean C–H stretch of CH on two C and Hf.", "r²SCAN+rVV10": 3221.0, "rev-vdW-DF2": 3141.0, "PBEsol": 3148.0}], "agreement": {"margin": 10.0, "all methods": {"on_each_member's_sign": {"agree": 2, "disagree": 0}, "on_each_pair's_order": {"agree": 0, "disagree": 0, "too_close_to_tell": 1}}, "rev-vdW-DF2 against r²SCAN+rVV10": {"on_each_member's_sign": {"agree": 2, "disagree": 0}, "on_each_pair's_order": {"agree": 0, "disagree": 0, "too_close_to_tell": 1}, "mean_difference": -80.5, "mean_absolute_difference_as_percent_of_the_mean_size": 2.5, "mean_absolute_difference_in_changes_between_members_as_percent_of_their_mean_size": null}, "PBEsol against r²SCAN+rVV10": {"on_each_member's_sign": {"agree": 2, "disagree": 0}, "on_each_pair's_order": {"agree": 0, "disagree": 0, "too_close_to_tell": 1}, "mean_difference": -75.5, "mean_absolute_difference_as_percent_of_the_mean_size": 2.3, "mean_absolute_difference_in_changes_between_members_as_percent_of_their_mean_size": null}}}]}